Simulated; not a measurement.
{"material": "amorphous SiO₂/largely crystalline HfO₂ with an oxide layer of 50% Ca and 50% V", "family": "dipole layers between amorphous silica and largely crystalline hafnia", "design": {"dopant": "V", "codopant": "Ca", "share": 50}, "added_cations_1e14_per_cm2": {"Ca": 3.63, "V": 3.63}, "method": "Learned potentials made this structure. NEP89 quenched the two films, and PET-MAD relaxed them, and then, with every mass set to 25 u, melted the middle of the stack at 5000 K, held it at 3200 K for 4.5 ps, cooled it to 1400 K in 9 ps and then to 100 K, and relaxed it. r²SCAN at 500 eV (PAW, Γ point, dipole correction) then relaxed it for up to 12 steps, towards 0.12 eV/Å. Atoms tagged 0 stayed where the potentials put them, and those tagged 2 moved as one body. The undoped stacks' and crystalline oxides' values were calculated beforehand in the DFT code, with the same PAW files. A threshold shift is the vacuum step of a blank, which is the same stack with a layer of HfO₂, less this stack's.", "check_against_measurements": "This method missed its check: for six elements, differences between mean shifts were 0.32 V off, where 0.25 was allowed and predicting no change gives 0.44. That supports a large change's direction, and not its size. The other quantities are unchecked. No measured shift was compared for Ca. No measured shift was compared for V.", "limits": "There is no silicon channel, gate metal or fixed charge, and the layer was put at the interface by hand. The potentials have no explicit long-range electrostatics. PET-MAD's energies favour large dipoles more than r²SCAN's do, so it probably exaggerates differences between layers. The slab's free faces can set its gap. The melt's height is fixed by an assumed volume for each oxide, which the added thickness mostly repeats.", "note": "This is one small glass. Its step scatters from glass to glass by 0.6 to 1.2 V, depending on the layer, so only the mean of many is a prediction. A state's shares are as the DFT code divides it among the atoms, and another division would give other shares.", "zero_of_the_shifts": "The blank only adds HfO₂ to HfO₂, which should shift nothing, yet its vacuum step lies 0.26 ± 0.05 V from that of the stack with no layer, for an unknown cause. So the zero of these shifts is unsure by about that much, and those from the blank were mostly more negative than the measured ones.", "threshold_shift_of_all_cells_V": {"mean": -0.454, "standard_error": 0.074, "cells": 126, "mean_from_the_stack_with_no_layer": -0.197}, "r2SCAN": {"vacuum_step_hafnia_less_silica_eV": -1.774, "slab_gap_eV": 1.497, "highest_filled_state_shares": {"O": 0.94, "Si": 0.04, "Hf": 0.0, "Ca": 0.02, "V": 0.0}, "lowest_empty_state_shares": {"O": 0.24, "Si": 0.01, "Hf": 0.02, "Ca": 0.0, "V": 0.73}, "threshold_shift_V": 0.23, "largest_force_left_eV_per_angstrom": 0.095, "dopants": {"Ca": {"effective_coordination_number": 4.74, "oxygen_bond_angstrom": 2.338, "share_of_its_oxygens_on_Si": 0.7, "share_of_its_oxygens_on_Hf": 0.55}, "V": {"effective_coordination_number": 3.95, "oxygen_bond_angstrom": 1.732, "share_of_its_oxygens_on_Si": 0.31, "share_of_its_oxygens_on_Hf": 0.56}}, "Si_O_Si_bridges": 38, "oxygens_on_one_Si": 20, "O_O_bonds": 0}, "structure_from_the_learned_potentials": {"cell_angstrom": [10.5, 10.5, 29.0], "elements": "O Si Si Si O O O Si O O O O O O O Si O O Si Si O O Si O O Si O O Si O Si O Si O Si O O O Si O O O O O Si Si O O O Si O O O O Si O O Si O O O O O Si O Si O Si Si Si O O O O O Hf O Hf O O Hf Hf Hf Hf Hf O O O Hf O O O O Hf O Hf O O O O O O O O O O O O O Hf O Hf Hf O Hf Hf O O O O Hf Hf O O O Hf O O Hf O Hf Hf Hf O O O Hf O O O O Hf O O Ca O O O O O O O V O Ca O V Ca V O O O O V Ca O", "tags": "1110101001101010110001001000111010000111111011110110101010000101001110101111211111112121212222212212122212221221222111112111222111222211221221211111111111111111111111", "positions_angstrom": [[10.098, 3.423, 18.253], [5.903, 9.808, 10.041], [3.918, 8.124, 12.072], [6.634, 8.382, 7.355], [1.542, 4.05, 13.6], [3.826, 2.789, 8.67], [6.974, 10.485, 11.103], [9.465, 2.589, 8.122], [0.504, 2.255, 7.659], [8.451, 7.182, 10.388], [0.6, 7.674, 10.438], [0.215, 10.23, 7.616], [2.041, 1.581, 16.846], [9.564, 5.928, 5.935], [5.949, 2.887, 10.314], [0.152, 10.073, 5.981], [8.696, 7.122, 15.04], [9.622, 5.165, 12.712], [8.408, 1.641, 5.686], [4.251, 2.934, 7.13], [5.741, 6.997, 7.356], [5.168, 3.268, 13.084], [5.97, 5.375, 7.277], [7.142, 5.053, 6.214], [8.407, 4.122, 10.448], [5.689, 0.572, 5.948], [8.088, 7.968, 6.811], [10.138, 7.206, 8.246], [9.182, 3.755, 11.864], [4.032, 6.58, 11.822], [6.808, 4.26, 10.207], [8.391, 1.663, 7.32], [4.541, 2.102, 9.973], [6.766, 9.087, 8.797], [2.854, 0.858, 5.993], [1.548, 0.157, 5.321], [4.211, 0.313, 5.278], [1.061, 0.682, 9.841], [9.674, 7.887, 9.678], [0.011, 2.96, 11.702], [6.401, 5.066, 11.65], [5.394, 0.654, 13.679], [1.446, 6.344, 12.5], [4.683, 4.481, 6.831], [9.925, 0.419, 10.286], [3.956, 8.36, 15.235], [2.972, 9.507, 15.956], [9.282, 1.763, 9.568], [3.076, 2.492, 6.068], [0.581, 5.351, 13.447], [10.274, 8.37, 12.859], [6.43, 4.784, 8.713], [9.407, 9.521, 9.682], [9.149, 4.119, 7.726], [9.328, 2.942, 16.905], [2.651, 0.53, 7.604], [4.958, 8.906, 11.039], [9.586, 7.378, 6.712], [9.504, 0.503, 5.287], [8.792, 3.213, 5.287], [6.974, 1.133, 5.097], [4.968, 0.561, 9.589], [6.045, 9.573, 6.442], [4.744, 2.08, 14.145], [5.433, 1.809, 6.984], [8.686, 4.574, 6.232], [10.059, 0.292, 11.886], [6.534, 4.164, 13.048], [1.028, 7.85, 11.955], [1.196, 0.878, 8.237], [7.899, 3.312, 12.838], [10.424, 8.464, 5.815], [8.576, 2.306, 20.206], [3.154, 1.986, 14.126], [0.427, 6.036, 14.89], [6.102, 4.4, 16.38], [10.175, 1.27, 22.088], [4.021, 4.191, 19.432], [5.032, 8.321, 20.15], [8.279, 7.771, 20.276], [7.115, 9.406, 19.844], [0.381, 4.314, 19.824], [10.028, 7.9, 19.276], [5.31, 6.93, 18.46], [6.675, 5.05, 23.476], [2.16, 4.811, 19.166], [4.926, 9.002, 23.841], [6.59, 0.671, 18.882], [4.927, 7.634, 22.37], [5.784, 3.512, 18.286], [3.171, 3.799, 21.89], [6.675, 6.517, 22.082], [10.178, 3.799, 21.894], [10.175, 5.048, 23.479], [3.173, 1.27, 22.085], [7.409, 8.122, 16.243], [4.922, 3.752, 23.841], [1.428, 8.998, 23.842], [9.208, 1.363, 17.353], [10.174, 6.518, 22.086], [9.244, 7.813, 17.384], [1.427, 3.751, 23.853], [1.424, 0.941, 23.903], [8.425, 0.944, 23.902], [5.398, 8.392, 15.94], [8.421, 6.196, 23.9], [6.682, 3.797, 21.893], [4.926, 0.942, 23.895], [5.383, 2.515, 15.579], [4.926, 2.383, 22.37], [6.682, 9.046, 21.887], [10.049, 1.217, 19.217], [1.424, 7.633, 22.368], [1.424, 6.195, 23.9], [8.426, 7.635, 22.368], [9.763, 10.105, 13.896], [0.275, 8.806, 15.364], [6.671, 6.178, 17.065], [0.98, 9.996, 18.273], [1.033, 2.27, 20.168], [10.175, 10.295, 23.474], [3.118, 8.854, 19.725], [1.403, 7.937, 20.201], [4.26, 5.25, 17.493], [3.177, 6.519, 22.086], [6.677, 10.298, 23.472], [10.177, 9.047, 21.886], [8.191, 9.809, 15.584], [6.62, 2.43, 19.669], [9.964, 5.959, 19.45], [1.424, 2.386, 22.377], [8.427, 2.387, 22.375], [3.174, 10.294, 23.472], [8.43, 3.753, 23.852], [1.073, 6.78, 17.258], [7.791, 3.373, 16.691], [3.174, 5.047, 23.477], [6.679, 1.269, 22.083], [6.696, 8.505, 18.165], [4.927, 6.195, 23.903], [8.428, 9.001, 23.844], [1.475, 2.631, 15.11], [3.174, 9.046, 21.885], [4.754, 2.473, 20.323], [8.107, 6.969, 12.473], [3.514, 10.457, 18.513], [3.476, 2.348, 11.139], [3.426, 7.56, 18.23], [3.227, 6.887, 15.535], [9.064, 10.014, 19.54], [2.378, 8.767, 11.945], [10.154, 3.251, 15.599], [2.322, 10.484, 17.292], [6.496, 5.002, 14.427], [3.306, 4.578, 12.022], [4.172, 8.54, 13.658], [2.55, 5.949, 16.871], [7.02, 0.991, 16.482], [10.238, 7.337, 15.88], [8.076, 0.76, 13.494], [7.073, 8.842, 13.282], [0.612, 0.978, 14.293], [2.162, 4.464, 16.259], [6.797, 10.41, 12.854], [1.619, 1.438, 12.048], [5.084, 5.668, 19.983]]}, "structure_after_r2SCAN": {"cell_angstrom": [10.5, 10.5, 29.0], "elements": "O Si Si Si O O O Si O O O O O O O Si O O Si Si O O Si O O Si O O Si O Si O Si O Si O O O Si O O O O O Si Si O O O Si O O O O Si O O Si O O O O O Si O Si O Si Si Si O O O O O Hf O Hf O O Hf Hf Hf Hf Hf O O O Hf O O O O Hf O Hf O O O O O O O O O O O O O Hf O Hf Hf O Hf Hf O O O O Hf Hf O O O Hf O O Hf O Hf Hf Hf O O O Hf O O O O Hf O O Ca O O O O O O O V O Ca O V Ca V O O O O V Ca O", "tags": "1110101001101010110001001000111010000111111011110110101010000101001110101111211111112121212222212212122212221221222111112111222111222211221221211111111111111111111111", "positions_angstrom": [[10.535, 3.488, 18.116], [6.008, 9.837, 10.049], [4.177, 8.114, 12.124], [6.634, 8.382, 7.355], [1.837, 3.953, 13.38], [3.826, 2.789, 8.67], [7.112, 10.554, 11.067], [9.465, 2.589, 8.122], [0.504, 2.255, 7.659], [8.731, 7.153, 10.515], [0.829, 7.922, 10.294], [0.215, 10.23, 7.616], [2.346, 1.616, 16.782], [9.564, 5.928, 5.935], [6.067, 2.844, 10.234], [0.152, 10.073, 5.981], [9.17, 7.031, 14.956], [9.836, 5.069, 12.695], [8.408, 1.641, 5.686], [4.251, 2.934, 7.13], [5.741, 6.997, 7.356], [5.363, 3.287, 13.065], [5.97, 5.375, 7.277], [7.142, 5.053, 6.214], [8.52, 4.129, 10.379], [5.689, 0.572, 5.948], [8.088, 7.968, 6.811], [10.138, 7.206, 8.246], [9.327, 3.732, 11.776], [4.32, 6.562, 11.993], [6.913, 4.228, 10.15], [8.391, 1.663, 7.32], [4.634, 2.088, 9.926], [6.766, 9.087, 8.797], [2.854, 0.858, 5.993], [1.548, 0.157, 5.321], [4.211, 0.313, 5.278], [1.088, 0.669, 9.831], [9.812, 7.935, 9.678], [0.124, 2.906, 11.568], [6.508, 5.037, 11.568], [5.718, 0.659, 13.655], [1.593, 6.207, 12.119], [4.683, 4.481, 6.831], [9.953, 0.415, 10.271], [4.41, 8.356, 15.205], [3.461, 9.543, 15.907], [9.291, 1.746, 9.56], [3.076, 2.492, 6.068], [0.874, 5.263, 13.241], [10.546, 8.294, 12.798], [6.43, 4.784, 8.713], [9.404, 9.535, 9.657], [9.149, 4.119, 7.726], [9.768, 3.009, 16.766], [2.651, 0.53, 7.604], [5.141, 8.892, 11.043], [9.586, 7.378, 6.712], [9.504, 0.503, 5.287], [8.792, 3.213, 5.287], [6.974, 1.133, 5.097], [5.033, 0.544, 9.571], [6.045, 9.573, 6.442], [5.064, 2.077, 14.134], [5.433, 1.809, 6.984], [8.686, 4.574, 6.232], [10.15, 0.238, 11.861], [6.719, 4.18, 12.965], [1.257, 7.809, 11.822], [1.196, 0.878, 8.237], [8.047, 3.282, 12.739], [10.424, 8.464, 5.815], [9.134, 2.316, 20.036], [3.491, 1.908, 14.17], [0.951, 6.068, 14.636], [6.527, 4.425, 16.272], [10.756, 1.301, 21.91], [4.551, 4.202, 19.302], [5.588, 8.36, 19.991], [8.857, 7.82, 20.102], [7.679, 9.444, 19.679], [0.919, 4.357, 19.636], [10.604, 7.968, 19.106], [5.813, 6.972, 18.32], [7.256, 5.08, 23.299], [2.689, 4.838, 18.878], [5.507, 9.032, 23.663], [7.148, 0.703, 18.687], [5.507, 7.664, 22.193], [6.251, 3.563, 18.169], [3.752, 3.829, 21.713], [7.256, 6.547, 21.904], [10.759, 3.829, 21.716], [10.755, 5.078, 23.302], [3.754, 1.3, 21.908], [7.919, 8.058, 16.154], [5.503, 3.782, 23.664], [2.009, 9.028, 23.665], [9.759, 1.406, 17.135], [10.755, 6.548, 21.908], [9.772, 7.819, 17.241], [2.008, 3.782, 23.676], [2.005, 0.971, 23.725], [9.006, 0.975, 23.724], [5.873, 8.321, 15.872], [9.002, 6.226, 23.722], [7.263, 3.827, 21.716], [5.507, 0.973, 23.717], [5.795, 2.53, 15.514], [5.506, 2.414, 22.192], [7.263, 9.077, 21.71], [10.607, 1.257, 19.002], [2.005, 7.663, 22.19], [2.005, 6.225, 23.723], [9.006, 7.665, 22.191], [10.066, 10.057, 13.83], [0.766, 8.775, 15.222], [7.205, 6.154, 16.98], [1.463, 9.959, 18.155], [1.594, 2.306, 19.97], [10.756, 10.325, 23.296], [3.668, 8.911, 19.569], [1.976, 7.976, 20.048], [4.772, 5.279, 17.34], [3.758, 6.549, 21.908], [7.258, 10.328, 23.295], [10.758, 9.078, 21.709], [8.701, 9.748, 15.487], [7.182, 2.452, 19.475], [10.559, 6.024, 19.301], [2.005, 2.416, 22.199], [9.008, 2.418, 22.197], [3.755, 10.325, 23.295], [9.011, 3.783, 23.674], [1.542, 6.739, 17.096], [8.206, 3.343, 16.599], [3.755, 5.077, 23.3], [7.26, 1.299, 21.905], [7.232, 8.511, 18.037], [5.508, 6.225, 23.726], [9.009, 9.032, 23.666], [1.803, 2.611, 14.986], [3.755, 9.077, 21.708], [5.331, 2.482, 20.167], [8.389, 6.931, 12.571], [3.98, 10.564, 18.402], [3.634, 2.329, 11.141], [3.943, 7.627, 18.094], [3.687, 6.886, 15.462], [9.611, 10.072, 19.368], [2.624, 8.672, 11.987], [10.551, 3.433, 15.469], [2.775, 10.534, 17.189], [6.801, 5.066, 14.309], [3.588, 4.57, 11.874], [4.54, 8.636, 13.641], [3.022, 5.881, 16.76], [7.542, 1.004, 16.246], [10.76, 7.296, 15.725], [8.352, 0.812, 13.559], [7.445, 8.891, 13.248], [0.886, 0.991, 14.195], [2.658, 4.442, 16.047], [7.116, 10.456, 12.83], [1.743, 1.47, 11.943], [5.578, 5.702, 19.843]]}, "run_times": ["melt and quench of 2 cells with the learned potential PET-MAD, 64 runs (166 atoms): 2,355 to 5,177 s each on 4 vCPUs (AMD EPYC, Intel Xeon).", "r²SCAN relaxation, 128 runs (166 atoms): 123 to 894 s each on 16 vCPUs (AMD EPYC, Intel Xeon).", "HSE06 single point, 4 runs (166 atoms): 862 to 1,132 s each on 16 vCPUs (Intel Xeon)."]}